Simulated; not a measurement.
{"formula": "V2Fe3Rh3", "space_group": "Pmmm", "property": "electric field gradients and quadrupole couplings", "method": {"name": "r²SCAN", "program": "dft", "known_error": "In our tests on 74 crystals, none a known magnet or with a U, 83 quadrupole couplings lay typically 10% from the measured ones, but small ones can be far off, and in four salts with nearly degenerate d orbitals Fe's Mössbauer splittings were mostly 1.6 to 3 times too large."}, "notes": ["The gradients are for atoms at rest. Vzz is the tensor's principal value of largest size. A coupling is the size of eQVzz/h, for the isotope's tabulated quadrupole moment Q (Stone, IAEA, INDC(NDS)-0833, 2021). A site's number counts its element's sites in the structure's order.", "The gradients are those of the magnetic state, whose order, uneven filling of the orbitals or slight distortion can give a site a gradient or an asymmetry that the structure's symmetry forbids. Where it makes a site's atoms differ, the largest is given. An NQR line leaves out the hyperfine field of that order, which would split it.", "The remaining notes are on the crystal's structure and ground state.", "r²SCAN puts the magnetic metals Cr, Fe and Co too low in energy beside many of their compounds, so one that has been made can seem unstable, most of all where that element is among its competing phases.", "r²SCAN can give a metal moments that are too large, or that the real one lacks, and can choose the wrong order."], "caution": "Some of these results are doubtful; see the notes after them.", "values": {"sites": {"V": {"Vzz_1e21_V_per_m2": -0.44, "asymmetry": 0.89, "Vzz_axis": "along b", "isotope": "51V", "quadrupole_coupling_size_MHz": 0.548, "highest_NQR_line_MHz": 0.108}, "Fe1": {"Vzz_1e21_V_per_m2": 0.58, "asymmetry": 0.26}, "Fe2": {"Vzz_1e21_V_per_m2": -1.39, "asymmetry": 0.19}, "Fe3": {"Vzz_1e21_V_per_m2": 0.99, "asymmetry": 0.01}, "Rh1": {"Vzz_1e21_V_per_m2": -3.82, "asymmetry": 0.93}, "Rh2": {"Vzz_1e21_V_per_m2": -4.67, "asymmetry": 0.26}}}, "structure": {"cell": {"a": 3.616, "b": 3.785, "c": 7.654}, "sites": [["V", "2q", 0, 0, 0.2517], ["Fe", "1b", 0.5, 0, 0], ["Fe", "1e", 0, 0.5, 0], ["Fe", "1g", 0, 0.5, 0.5], ["Rh", "1d", 0.5, 0, 0.5], ["Rh", "2t", 0.5, 0.5, 0.2436]], "relaxed_in": "r²SCAN", "starting_structure": "a calculated one from the Alexandria database"}, "ground_state": {"method": "r²SCAN", "program": "dft", "energy_above_hull_meV_per_atom": 42, "magnetic_order": "ferrimagnetic"}, "notes_on_the_results": {"notes": ["By Löwdin's projections, V's d orbitals hold 3.84 electrons, and dxy + dx²−y² − (dxz + dyz)/2 − dz² is −0.01, with z along the axis of Vzz. These counts move charge from anions to cations, so they compare only between sites with like neighbours, and to about 0.03 electron. A positive imbalance makes Vzz more positive, but uneven p orbitals, which aren't counted, often outweigh it.", "At Fe1, Fe2, Fe3, Rh1 and Rh2, a coarser mesh of k-points may change the gradient by up to a quarter, or by 0.04 × 10²¹ V/m² where it is small.", "Where the asymmetry is near 1, Vzz's sign and axis say little."]}, "run_times": {"this_property": ["r²SCAN single point with electric field gradients, 2 runs (8 atoms, spin-polarised): 50 s (1,764 k-points) and 1.9 min (3,762 k-points) on 16 vCPUs (AMD EPYC).", "r²SCAN single point (8 atoms, 880 k-points, spin-polarised): 52 s on 16 vCPUs (AMD EPYC).", "Together these used 58 vCPU-minutes."]}}